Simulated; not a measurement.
{"series": "cyclo[CH(O)CHCHCHCH]* → CHCHCHCHCHO*, on the clean faces of conductors", "what_changes": "the face", "about": "These values are gathered from the members' own records, and the series may have further members that aren't given here. A pair of members is compared in the methods that have both. The methods disagree on it if two put it in opposite orders, each by more than any stated margin, and it's otherwise too close to tell if one is within that margin. Signs are counted likewise. A percentage is null where the mean size is within the margin. Agreement between methods doesn't show that they're right.", "quantities": [{"quantity": "the reaction's energy, in eV", "methods_and_checks": ["Plane-wave PAW DFT. rev-vdW-DF2 made the structures and vibrations, from starts that learned potentials proposed, and r²SCAN+rVV10, optB88-vdW and RPBE are single points on those structures. optB88-vdW is close kin to rev-vdW-DF2, so their agreement shows little, and RPBE has no dispersion, so it binds large fragments too weakly. A star marks what is adsorbed. Each fragment is alone in its cell on a clean face, where a film that grows is crowded and rough. Energies are electronic, with no zero-point energy unless they say so. Against 9 binding energies of H, O and small molecules on Ru, Rh and Ir, derived from measurements, the mean absolute error was 0.33 eV (29% of the mean size) in rev-vdW-DF2, 0.49 (43%) in r²SCAN+rVV10, 0.33 (29%) in optB88-vdW and 0.29 (25%) in RPBE. In rev-vdW-DF2, all of them were too strong. RPBE's error is mostly that of NH₃ and two alkanes, which it binds too weakly or not at all. In rev-vdW-DF2, 7 differences between them of over 0.2 eV (0.61 on average) were 25% off, and 100% had the right sign. So rev-vdW-DF2 missed our pass mark (0.2 eV and 25%, with differences under 50% off and 85% right in sign). Trends between faces are barely tested. No measured case had a halogen, a precursor or a large ligand, or was on Mo or a compound."], "members": [{"member": "Co(0001)", "rev-vdW-DF2": -0.24, "r²SCAN+rVV10": 0.03, "optB88-vdW": -0.18, "RPBE": -0.14}, {"member": "Cu(111)", "rev-vdW-DF2": 0.16, "r²SCAN+rVV10": 0.06, "optB88-vdW": 0.16, "RPBE": 0.09}, {"member": "Ir(111)", "rev-vdW-DF2": -0.13, "r²SCAN+rVV10": -0.17, "optB88-vdW": -0.09, "RPBE": -0.05}, {"member": "Mo(110)", "rev-vdW-DF2": -0.45, "r²SCAN+rVV10": -0.54, "optB88-vdW": -0.4, "RPBE": -0.37}, {"member": "Ni(111)", "rev-vdW-DF2": -0.24, "r²SCAN+rVV10": -0.34, "optB88-vdW": -0.19, "RPBE": -0.14}, {"member": "Pt(111)", "rev-vdW-DF2": -0.12, "r²SCAN+rVV10": -0.13, "optB88-vdW": -0.18, "RPBE": -0.35}, {"member": "Rh(111)", "rev-vdW-DF2": -0.4, "r²SCAN+rVV10": -0.53, "optB88-vdW": -0.37, "RPBE": -0.3}, {"member": "Ru(0001)", "rev-vdW-DF2": -0.54, "r²SCAN+rVV10": -0.67, "optB88-vdW": -0.47, "RPBE": -0.43}], "agreement": {"margin": 0.05, "all methods but RPBE": {"on_each_member's_sign": {"agree": 7, "disagree": 0, "too_close_to_tell": 1}, "on_each_pair's_order": {"agree": 21, "disagree": 2, "too_close_to_tell": 5}}, "all methods": {"on_each_member's_sign": {"agree": 6, "disagree": 0, "too_close_to_tell": 2}, "on_each_pair's_order": {"agree": 19, "disagree": 3, "too_close_to_tell": 6}}, "r²SCAN+rVV10 against rev-vdW-DF2": {"on_each_member's_sign": {"agree": 7, "disagree": 0, "too_close_to_tell": 1}, "on_each_pair's_order": {"agree": 22, "disagree": 2, "too_close_to_tell": 4}, "mean_difference": -0.0413, "mean_absolute_difference_as_percent_of_the_mean_size": 38.2, "mean_absolute_difference_in_changes_between_members_as_percent_of_their_mean_size": 48.8}, "optB88-vdW against rev-vdW-DF2": {"on_each_member's_sign": {"agree": 8, "disagree": 0}, "on_each_pair's_order": {"agree": 23, "disagree": 0, "too_close_to_tell": 5}, "mean_difference": 0.03, "mean_absolute_difference_as_percent_of_the_mean_size": 15.8, "mean_absolute_difference_in_changes_between_members_as_percent_of_their_mean_size": 17.4}, "RPBE against rev-vdW-DF2": {"on_each_member's_sign": {"agree": 7, "disagree": 0, "too_close_to_tell": 1}, "on_each_pair's_order": {"agree": 21, "disagree": 2, "too_close_to_tell": 5}, "mean_difference": 0.0338, "mean_absolute_difference_as_percent_of_the_mean_size": 38.2, "mean_absolute_difference_in_changes_between_members_as_percent_of_their_mean_size": 45.0}}}, {"quantity": "the barrier, as the rise from the reactants to the highest of them, the top and the products, in eV", "methods_and_checks": ["Plane-wave PAW DFT. rev-vdW-DF2 made the structures and vibrations, from starts that learned potentials proposed, and r²SCAN+rVV10, optB88-vdW and RPBE are single points on those structures. optB88-vdW is close kin to rev-vdW-DF2, so their agreement shows little, and RPBE has no dispersion, so it binds large fragments too weakly. A star marks what is adsorbed. Each fragment is alone in its cell on a clean face, where a film that grows is crowded and rough. Energies are electronic, with no zero-point energy unless they say so. Against 15 barriers of small molecules on Ru, Rh, Ir and NiAl, derived from measurements (three are those of functionals that match molecular beams, one of them RPBE), the mean absolute error was 0.41 eV (46% of the mean size) in rev-vdW-DF2, 0.50 (55%) in r²SCAN+rVV10, 0.35 (39%) in optB88-vdW and 0.16 (18%) in RPBE. On average rev-vdW-DF2 put the 7 from the gas 0.56 eV (77%) too low, the 5 splittings on the surface 0.29 eV (31%) too low and the 3 recombinations 0.28 eV (22%) too high. In rev-vdW-DF2, 29 differences between them of over 0.2 eV (0.87 on average) were 58% off, and 86% had the right sign. So rev-vdW-DF2 missed our pass mark (0.2 eV and 25%, with differences under 50% off and 85% right in sign). RPBE met it. Trends between faces are barely tested. No measured case had a halogen, a precursor or a large ligand, or was on Mo or a silicide."], "members": [{"member": "Co(0001)", "rev-vdW-DF2": 0.43, "r²SCAN+rVV10": 0.67, "optB88-vdW": 0.46, "RPBE": 0.52}, {"member": "Cu(111)", "rev-vdW-DF2": 0.77, "r²SCAN+rVV10": 0.77, "optB88-vdW": 0.78, "RPBE": 0.76}, {"member": "Ir(111)", "rev-vdW-DF2": 0.77, "r²SCAN+rVV10": 0.79, "optB88-vdW": 0.77, "RPBE": 0.78}, {"member": "Mo(110)", "rev-vdW-DF2": 0.65, "r²SCAN+rVV10": 0.61, "optB88-vdW": 0.72, "RPBE": 0.79}, {"member": "Ni(111)", "rev-vdW-DF2": 0.56, "r²SCAN+rVV10": 0.51, "optB88-vdW": 0.66, "RPBE": 0.69}, {"member": "Pt(111)", "rev-vdW-DF2": 0.86, "r²SCAN+rVV10": 0.92, "optB88-vdW": 0.84, "RPBE": 0.86}, {"member": "Rh(111)", "rev-vdW-DF2": 0.67, "r²SCAN+rVV10": 0.69, "optB88-vdW": 0.67, "RPBE": 0.68}, {"member": "Ru(0001)", "rev-vdW-DF2": 0.63, "r²SCAN+rVV10": 0.62, "optB88-vdW": 0.69, "RPBE": 0.77}], "agreement": {"margin": 0.05, "all methods but RPBE": {"on_each_member's_sign": {"agree": 8, "disagree": 0}, "on_each_pair's_order": {"agree": 17, "disagree": 2, "too_close_to_tell": 9}}, "all methods": {"on_each_member's_sign": {"agree": 8, "disagree": 0}, "on_each_pair's_order": {"agree": 14, "disagree": 4, "too_close_to_tell": 10}}, "r²SCAN+rVV10 against rev-vdW-DF2": {"on_each_member's_sign": {"agree": 8, "disagree": 0}, "on_each_pair's_order": {"agree": 20, "disagree": 2, "too_close_to_tell": 6}, "mean_difference": 0.03, "mean_absolute_difference_as_percent_of_the_mean_size": 8.2, "mean_absolute_difference_in_changes_between_members_as_percent_of_their_mean_size": 58.7}, "optB88-vdW against rev-vdW-DF2": {"on_each_member's_sign": {"agree": 8, "disagree": 0}, "on_each_pair's_order": {"agree": 21, "disagree": 0, "too_close_to_tell": 7}, "mean_difference": 0.0312, "mean_absolute_difference_as_percent_of_the_mean_size": 5.4, "mean_absolute_difference_in_changes_between_members_as_percent_of_their_mean_size": 30.9}, "RPBE against rev-vdW-DF2": {"on_each_member's_sign": {"agree": 8, "disagree": 0}, "on_each_pair's_order": {"agree": 19, "disagree": 0, "too_close_to_tell": 9}, "mean_difference": 0.0638, "mean_absolute_difference_as_percent_of_the_mean_size": 9.9, "mean_absolute_difference_in_changes_between_members_as_percent_of_their_mean_size": 48.7}}}]}